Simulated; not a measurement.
{"formula": "Sr2CaMg2", "space_group": "P4/mbm", "property": "electric field gradients and quadrupole couplings", "method": {"name": "r²SCAN", "program": "dft", "known_error": "In our tests on 74 crystals, 83 quadrupole couplings of various elements lay typically 10% from the measured ones, and within 25% four times in five, though small ones can be far off."}, "notes": ["The gradients are for atoms at rest. Vzz is the tensor's principal value of largest size. A coupling is the size of eQVzz/h, for the isotope's tabulated quadrupole moment Q (Stone, IAEA, INDC(NDS)-0833, 2021)."], "caution": "Some of these results are doubtful; see the notes after them.", "structure": {"cell": {"a": 9.056, "c": 4.937}, "sites": [["Sr", "4g", 0.1716, 0.6716, 0], ["Ca", "2b", 0, 0, 0.5], ["Mg", "4h", 0.3776, 0.8776, 0.5]], "relaxed_in": "r²SCAN", "starting_structure": "a calculated one from the Alexandria database"}, "values": {"sites": {"Sr": {"Vzz_1e21_V_per_m2": 2.19, "asymmetry": 0.24, "isotope": "87Sr", "quadrupole_coupling_size_MHz": 16.2, "highest_NQR_line_MHz": 2.68}, "Ca": {"Vzz_1e21_V_per_m2": 1.19, "asymmetry": 0.0, "isotope": "43Ca", "quadrupole_coupling_size_MHz": 1.18, "highest_NQR_line_MHz": 0.252}, "Mg": {"Vzz_1e21_V_per_m2": -0.32, "asymmetry": 0.99, "isotope": "25Mg", "quadrupole_coupling_size_MHz": 1.55, "highest_NQR_line_MHz": 0.41}}}, "ground_state": {"method": "r²SCAN", "program": "dft", "energy_above_hull_meV_per_atom": 71, "magnetic_order": "none"}, "notes_on_the_results": {"notes": ["At Sr and Ca, a coarser mesh of k-points may change the gradient by up to a quarter, or by 0.04 × 10²¹ V/m² where it is small.", "Where the asymmetry is near 1, Vzz's sign and axis say little."]}, "run_times": {"this_property": ["r²SCAN single point with electric field gradients, 2 runs (10 atoms): 7 s (450 k-points) and 23 s (980 k-points) on 16 vCPUs."]}}